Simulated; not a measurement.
{"formula": "Zr6RuCl15", "space_group": "Im-3m", "property": "Mössbauer parameters", "of": {"nucleus": "99Ru"}, "method": {"name": "r²SCAN+rVV10", "program": "dft", "known_error": "In our tests its isomer shifts missed 11 measured ones by 0.06 mm/s on average, of a range of 1.9."}, "notes": ["The parameters are for atoms at rest. Velocities are for the γ ray of 89.4 keV.", "The hyperfine field rests on the calculated magnetic order, leaves out its orbital and dipolar parts, which can be as large, and isn't given as a value. In our tests on two oxides, with parallel spins, it was 0.9 and 2.9 times the measured one.", "The isomer shift is against Ru metal, from the density at the nucleus by a straight line that is fitted to the measured shifts of 11 sites. Four of those are complex ions, which we calculated in salts of our own choice.", "The remaining notes are on the crystal's structure and ground state.", "Without a U, r²SCAN+rVV10 can turn an insulating oxide or halide with moments into a metal.", "r²SCAN+rVV10 can give a metal moments that are too large, or that the real one lacks, and can choose the wrong order."], "caution": "The crystal's structure or ground state is in some doubt; see the notes after the results.", "values": {"sites": {"Ru": {"isomer_shift_mm_per_s": 0.83, "quadrupole_coupling_mm_per_s": 0, "contact_hyperfine_field_T": null}}}, "structure": {"cell": {"a": 10.279}, "sites": [["Zr", "12e", 0.2461, 0, 0], ["Ru", "2a", 0, 0, 0], ["Cl", "6b", 0, 0.5, 0.5], ["Cl", "24h", 0, 0.2491, 0.2491]], "relaxed_in": "r²SCAN+rVV10", "starting_structure": "a guess, made by putting other elements into another crystal's structure, and relaxing or resizing it with learned potentials"}, "ground_state": {"method": "r²SCAN+rVV10", "program": "dft", "energy_above_hull_meV_per_atom": 0, "magnetic_order": "ferromagnetic", "kind_of_order_is_decided_in_this_method": false}, "notes_on_the_results": {"notes": ["At Ru the calculation gives a contact hyperfine field of zero.", "By Löwdin's projections, Ru's d orbitals hold 7.33 electrons. These counts move charge from anions to cations, so they compare only between sites with like neighbours, and to about 0.03 electron.", "The remaining notes are on the crystal's structure and ground state.", "The magnetic order is undecided, since the lowest states are too close to rank with confidence.", "The ground state's Fermi level lies about 0.2 eV below a gap of about 1.1 eV, with 1 hole between them for every 22 atoms."]}, "run_times": {"this_property": ["r²SCAN+rVV10 single point with electric field gradients, 2 runs (22 atoms, spin-polarised): 67 s (7×7×7 k-mesh) and 2.0 min (6×6×6 k-mesh) on 16 vCPUs (Intel Xeon).", "r²SCAN+rVV10 single point (22 atoms, 6×6×6 k-mesh, spin-polarised): 66 s on 16 vCPUs (Intel Xeon).", "Together these used 67 vCPU-minutes."]}}